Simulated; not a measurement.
{"formula": "LiMg2RuH7", "space_group": "P6_3/mmc", "property": "point defect", "of": {"defect": "interstitial Ru"}, "method": {"name": "r²SCAN supercell at one k-point, searched from several starting structures in PBEsol, corrected for its size, and set against HSE06's band edges", "program": "VASP 6.6.1, with our DFT code for the band edges and the permittivity, and pydefect 0.10.1 for the correction"}, "notes": ["Charges from +4 to −4 were calculated, in a supercell of 88 atoms whose images lie 9.4 Å apart. There, at one mean-value k-point, away from Γ, VASP relaxed 24 defect structures with PBEsol, and then, with r²SCAN, the best at each charge that the defect held. A relaxation stops, often at its first step in the second functional, once it is predicted to gain under 4 meV more in the first or 8 meV in the second, and that gain is counted. One that runs out of steps may have up to 50 meV left. The size correction (after Kumagai and Oba) uses a static permittivity of 6 to 22 by axis.", "Where Ru has a partly filled d or f shell, its levels are less sure, since r²SCAN misplaces such a shell.", "The remaining notes are on the crystal's structure and ground state.", "The gap in r²SCAN is typically 20 to 30% too narrow, by our tests."], "caution": "Some of these results are doubtful; see the notes after them.", "values": {"host_band_gap_eV": 4.54, "stable_charges": null, "transition_levels": [{"charges": "+4/+2", "above_valence_band_eV": 1.94, "below_conduction_band_eV": 2.6}, {"charges": "+2/+1", "above_valence_band_eV": 2.79, "below_conduction_band_eV": 1.76}, {"charges": "+1/0", "above_valence_band_eV": 3.31, "below_conduction_band_eV": 1.24}, {"charges": "0/-2", "above_valence_band_eV": null, "below_conduction_band_eV": null}, {"charges": "-2/-3", "above_valence_band_eV": null, "below_conduction_band_eV": null}, {"charges": "-3/-4", "above_valence_band_eV": 4.09, "below_conduction_band_eV": 0.45}], "formation_energy_with_fermi_level_at_valence_band_top_eV": {"+4": -6.62, "+3": -4.09, "+2": -2.73, "+1": 0.05, "0": 3.36, "-1": 7.27, "-2": null, "-3": 14.79, "-4": 18.88}, "formation_energy_with_fermi_level_in_mid_gap_eV": 1.81, "growth_for_these_energies": {"chemical_potentials_from_elements_at_0_K_eV": {"Ru": -0.77}, "in_equilibrium_with": ["solid LiH from the Materials Project", "solid Li₄RuH₆ from the Materials Project", "solid Mg₂RuH₄ from the Materials Project"]}, "opposite_growth": {"chemical_potentials_from_elements_at_0_K_eV": {"Ru": -1.02}, "in_equilibrium_with": ["elemental Mg", "solid LiH from the Materials Project", "solid Mg₂RuH₄ from the Materials Project"], "adds_to_formation_energy_eV": 0.25}, "unpaired_electrons": {"+4": 0, "+2": 0, "+1": 1, "0": 2, "-2": 0, "-3": 1, "-4": 0}, "capture_of_a_carrier": {"charge_before": 1, "captures": "hole", "zero_phonon_line_eV": 2.79, "relaxation_energy_eV": 0.77, "mean_phonon_energy_meV": 132, "huang_rhys_factor": null, "classical_barrier_to_nonradiative_capture_eV": 1.33, "emission_peak_if_radiative_eV": 2.02, "emission_width_at_300_K_eV": 0.75}}, "structure": {"cell": {"a": 4.676, "c": 10.605}, "sites": [["Li", "2b", 0, 0, 0.25], ["Mg", "4f", "1/3", "2/3", 0.0755], ["Ru", "2a", 0, 0, 0], ["H", "2c", "1/3", "2/3", 0.25], ["H", "12k", 0.1658, 0.3316, 0.5951]], "relaxed_in": "r²SCAN", "starting_structure": "a measured one, of the deuterated compound, from the Crystallography Open Database"}, "ground_state": {"method": "r²SCAN", "program": "our DFT code", "energy_above_hull_meV_per_atom": 0, "magnetic_order": "none"}, "notes_on_the_results": {"notes": ["Aligned by the mean electrostatic potential, HSE06's valence-band top lies 0.70 eV below r²SCAN's, and its conduction-band bottom 0.34 eV above r²SCAN's, whose gap is 3.51 eV with the supercell's settings. Unless it is said below, a deep level stays put while those edges move, so its depth changes by that edge's shift.", "The level (+4/+2) takes more than one electron at once (negative U), and there the charge +3 lies 0.59 eV higher.", "At a charge of +2, it has 5 H at 1.59 to 1.80 Å. At a charge of +1, with one unpaired electron and 79% of the atoms' spin on one Ru, it has 5 H at 1.73 to 1.81 Å. At a charge of +4, it has 6 H at 1.59 to 1.84 Å, and one H atom has moved 2.2 Å towards it. At a charge of 0, with two unpaired electrons and 73% of the atoms' spin on one Ru, it has 5 H at 1.73 to 1.88 Å. At a charge of −3, with one unpaired electron and 59% of the atoms' spin on one Ru, it has 5 H at 1.65 to 1.93 Å, and one H atom has moved 1.4 Å towards it.", "By these energies the crystal can't form from H₂ at 1000 K and 1 bar (−0.71 eV for H), so the growth that needs the least of that gas is taken, whether or not it is the best. From its element at 0 K, whatever else that would form, it costs 0.77 eV less.", "At a charge of +1 the defect can capture a hole from the valence-band top, which frees 2.79 eV. The atoms then move, by 1.9 amu^½ Å in mass-weighted distance, and give 0.77 eV to phonons, so the emission peaks at 2.02 eV. Of that relaxation, 0.42 eV is the correction for the cell's size, mostly for the ions' polarisation beyond it. The motion and its forces are only those within the cell. By the forces that set off that motion, the phonons' mean energy is 132 meV, and so the Huang–Rhys factor is 5.8. That makes the band 0.75 eV wide at half its height in the cold, and 0.75 eV at 300 K. The two states' parabolas cross 1.3 eV up, which is the classical barrier to capture without light. Any error in HSE06's gap passes into these energies. Stiff modes rule the phonons' mean energy, and far softer ones the atoms' motion, so that Huang–Rhys factor can't be trusted. This isn't the light of a transition within Ru's own d or f shells, which wasn't calculated. The hole is taken from its band's edge, though by this method it first traps itself in this crystal, by 0.97 eV, which would lower the zero-phonon line by as much. In our tests in GaN, this method's emission peaks were 0.15 to 0.9 eV too low.", "The closed shell at a charge of −2 came out unstable beside a stable open one, from whose structure it wasn't started. So a lower form or spin of it may have been missed, and its energy and levels aren't settled.", "These numbers aren't settled, and are only for information. The charges that came out stable are +4, +2, +1, 0, −3 and −4. With the Fermi level at the valence-band top, the formation energy came out at 11.39 eV at a charge of −2. Counted from the valence-band top, the runs put the level (0/−3) at 3.81 eV.", "With the Fermi level less than 1.65 eV above the valence-band top its energy is below zero, so it would form until it had pushed the Fermi level back.", "Its structure at a charge of −2 and −4 isn't described here, and may differ by bonds that are broken or made. No charge more positive than +4 was calculated, though it may reach one, so a level may be missing, and the formation energy too high. Each charge's spin was chosen at a k-point that splits degenerate levels, and in PBEsol unless another came close there, so a higher one may be the true one. Only its likeliest places were calculated, so a lower one may have been missed. Only the nearest neighbours are listed, so longer bonds may be left out. In such a compound of Ru, HSE06's gap may be too wide as well as too narrow, and the levels' depths err with it. The edges' error also passes into the formation energies of charged states, and of those with a shallow or localised carrier."], "on_the_method": {"known_error": "This sort of defect wasn't checked systematically, but donors' levels deeper than 0.1 eV were 0.4 eV from measured ones on average, and anion vacancies' 0.6 eV; formation energies were 0.5 eV off for Schottky and Frenkel pairs, nearly all in halides, and a like calculation of neutral oxygen vacancies was 0.8 eV off."}}, "run_times": {"this_property": ["Our DFT code, r²SCAN single point (22 atoms, 75 k-points): 7 s on 4 vCPUs (Intel Xeon).", "Our DFT code, HSE06 single point with band energies (22 atoms, 32 k-points, bands at 1 k-point): 15 s on 16 vCPUs (Intel Xeon).", "Our DFT code, r²SCAN single point with band energies (22 atoms, 108 k-points, bands at 4 k-points): 9 s on 4 vCPUs (Intel Xeon).", "Our DFT code, r²SCAN DFPT Γ-point phonons, permittivity and Born charges with their ground state (22 atoms, 75 k-points, further k-points of its own for the field's response): 27 s on 16 vCPUs (AMD EPYC).", "pydefect, finite-size charge corrections, 32 runs: 2 to 4 s each on 4 vCPUs, summing to 1.7 min.", "Its runs, timed or not, include those on the perfect crystal, and any on an element, but not those behind its hull of competing phases."]}}